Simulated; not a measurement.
{"formula": "CoPtCuGa", "space_group": "F-43m", "property": "plasma frequency and Fermi velocity", "method": {"name": "r²SCAN", "program": "The DFT code and BoltzTraP2 26.3.1", "known_error": "In our tests on 28 metals, its plasma frequencies missed the measured ones by 13% in the median and were mostly too high, most of all in the magnets Fe and FeSn, at 1.7 and 2.6 times the measured."}, "notes": ["BoltzTraP2 interpolated the bands from 213 irreducible k-points. The sums over the Fermi surface are at 300 K, without spin–orbit coupling, averaged over magnetic domains. The plasma frequency is Drude's, unscreened. All electrons are taken to have one mean free path λ, which isn't calculated. Correlations that make electrons heavier are left out.", "These are the figures of the magnetic order that is given, and can change much with that order.", "The remaining notes are on the crystal's structure and ground state.", "r²SCAN puts the magnetic metals Cr, Fe and Co too low in energy beside many of their compounds, so one that has been made can seem unstable, most of all where that element is among its competing phases.", "r²SCAN can give a metal moments that are too large, or that the real one lacks, and can choose the wrong order."], "values": {"plasma_frequency_eV": 5.47, "rms_fermi_velocity_1e5_m_per_s": 6.88, "resistivity_times_mean_free_path_1e-16_ohm_m2": 11.7}, "structure": {"cell": {"a": 5.938}, "sites": [["Co", "4a", 0, 0, 0], ["Pt", "4b", 0.5, 0.5, 0.5], ["Cu", "4c", 0.25, 0.25, 0.25], ["Ga", "4d", 0.75, 0.75, 0.75]], "relaxed_in": "r²SCAN", "starting_structure": "a calculated one from the Alexandria database"}, "ground_state": {"method": "r²SCAN", "program": "dft", "energy_above_hull_meV_per_atom": 78, "magnetic_order": "antiferromagnetic"}, "notes_on_the_results": {"notes": ["On their own k-mesh, these sums have 0.32 states per eV and atom at the Fermi level."]}, "run_times": {"this_property": ["r²SCAN single point with band energies, 3 runs (8 atoms, 864 k-points, spin-polarised): from 15 s (bands at 213 k-points) to 34 s (bands at 320 k-points) on 16 vCPUs, summing to 68 s.", "BoltzTraP2, band interpolation and Boltzmann transport, 2 runs (8 atoms, 12 bands): 23 s (213 irreducible k-points) and 27 s (98 irreducible k-points) on 4 vCPUs (Intel Xeon).", "Together these used 21 vCPU-minutes."]}}